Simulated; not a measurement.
{"formula": "Co5Ge3", "space_group": "Cmmm", "property": "surface energy and work function", "of": {"face": "(1 1 0)", "terminations": ["CoGe, with Co at 1.01 Å beneath it as cut", "Co, with Ge at 0.43 Å beneath it as cut"]}, "method": {"name": "r²SCAN on a slab", "program": "dft", "known_error": "In our r²SCAN tests on four faces of Fe and Ni, work functions were 0.25 to 1.0 eV too low, and Fe's mean surface energy matched measurement; other magnets' are untested."}, "notes": ["The slab was started in the crystal's magnetic order, and no other was tried at the face.", "The surface stress is rough: in our test on one face of a metal, it went from 0.8 to 1.9 N/m with the mesh and the thickness.", "The moments are sizes, for each element's outermost atoms, however deep those lie. Each is within a sphere whose radius is about 0.4 of its atom's shortest bond, so a change in that bond at the face changes the value by that alone.", "The cut breaks 37.1 Co–Ge (2.32 to 2.58 Å) and 21.2 Co–Co (2.48 to 2.69 Å) bonds per nm², for the two new faces together.", "The slab's two sides differ, so its energy and stress are their means, and any pair of numbers is in the order of the terminations.", "The slab is bare and stoichiometric. A learned potential (PET-OMat) chose its cut and starting positions, from which r²SCAN relaxed it, with its middle held. A reconstruction may have been missed, and no other thickness was tried.", "The remaining notes are on the crystal's structure and ground state.", "r²SCAN puts the magnetic metals Cr, Fe and Co too low in energy beside many of their compounds, so one that has been made can seem unstable, most of all where that element is among its competing phases.", "r²SCAN can give a metal moments that are too large, or that the real one lacks, and can choose the wrong order."], "caution": "The crystal's structure or ground state is in some doubt; see the notes after the results.", "structure": {"cell": {"a": 6.437, "b": 7.53, "c": 3.809}, "sites": [["Co", "2a", 0, 0, 0], ["Co", "4e", 0.25, 0.25, 0], ["Co", "4h", 0.2936, 0, 0.5], ["Ge", "2b", 0.5, 0, 0], ["Ge", "4j", 0, 0.2059, 0.5]], "relaxed_in": "r²SCAN", "starting_structure": "a calculated one from the Alexandria database", "slab": {"atoms": 48, "thickness_A": 14.7, "surface_cell": {"a": 4.95, "b": 7.62, "gamma": 90.0}}}, "values": {"mean_surface_energy_J_per_m2": 1.46, "work_function_eV": [4.51, 4.46], "mean_tensile_surface_stress_averaged_over_directions_N_per_m": 2.1, "outer_atoms_move_out_from_slab_middle_A": [{"Ge": 0.09, "Co": -0.22}, {"Co": -0.22}], "moment_within_spheres_of_topmost_atoms_μB": [{"Co": 1.71}, {"Co": 1.79}], "their_moment_within_spheres_in_the_crystal_μB": [{"Co": 1.26}, {"Co": 0.0}]}, "ground_state": {"method": "r²SCAN", "program": "dft", "energy_above_hull_meV_per_atom": 97, "magnetic_order": "antiferromagnetic"}, "notes_on_the_results": {"notes": ["Another cut of this face gives 1.4 J/m².", "The remaining notes are on the crystal's structure and ground state.", "Another structure of this formula, one built by analogy with a form of Ni₅Ge₃, in space group C2/c, lies 19 meV per atom below the crystal."]}, "run_times": {"this_property": ["The learned potential PET-OMat, first guess at the structure, which DFT may not use (16 atoms): 14 s on 4 vCPUs (AMD EPYC).", "The learned potential PET-OMat, screening and relaxations of candidate slabs, 3 runs (at most 96 atoms): from 35 s (1 face) to 3.1 min (12 faces) on 16 vCPUs (Intel Xeon), summing to 5.0 min.", "r²SCAN relaxation in a fixed cell, 4 runs (spin-polarised, cell with vacuum): from 5.0 min (32 atoms, 64 k-points, 6 steps) to 12 min (48 atoms, 32 k-points, 5 steps) on 16 vCPUs (Intel Xeon), summing to 38 min.", "r²SCAN single point, 7 runs (spin-polarised): from 72 s (16 atoms, 1,089 k-points) to 13 min (48 atoms, 66 k-points, cell with vacuum) on 16 vCPUs, summing to 37 min.", "Together these used 21 vCPU-hours.", "These runs were for 4 cuts of its faces together."]}}